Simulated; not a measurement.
{"formula": "Li15Au4", "space_group": "I-43d", "property": "relaxed structure and formation energy", "method": {"name": "r²SCAN", "program": "dft", "known_error": "On alloys and other crystals with few anions or none in our tests, it missed measured formation enthalpies by 0.05 eV per atom and volumes by 1.5% on average. Its competing phases and elements may have used one too. Put on one zero, their energies agreed within 0.13 meV per atom in nine of ten, but about one magnetic run in fifty ended in another state."}, "notes": ["A learned potential took the relaxation's first steps, and DFT finished it. No distortion of lower symmetry was looked for, except any that an order of spins or orbitals brings, so the crystal may be unstable against one.", "The values with spin–orbit coupling rest on a further run, with no atom moved. All the others leave it out.", "The hull is built from a list of measured and predicted phases of these elements, in the same method. Most of those were relaxed by a learned potential and then loosely by DFT, which in a few left the potential's cell as it was.", "In our tests the cohesive energies of 22 transition metals missed by 0.4 eV per atom on average, and a compound carries its elements' errors in proportion.", "The states at the Fermi level are averaged over about 0.1 eV.", "A label such as Li1 counts that element's sites, in the structure's order.", "The formation energy is relative to bcc Li and fcc Au.", "Our list of phases has no other structure of this formula, so none was compared."], "values": {"formation_energy_eV_per_atom": -0.34, "energy_above_hull_meV_per_atom": 0, "cohesive_energy_eV_per_atom": 2.31, "band_gap_eV": 0.0, "states_at_fermi_level_per_eV_per_atom": 0.27, "unenhanced_sommerfeld_coefficient_mJ_per_K2_per_mol_of_atoms": 0.65, "density_g_per_cm3": 4.76, "volume_Å3_per_atom": 16.39, "magnetic_order": "none", "formation_energy_with_spin_orbit_eV_per_atom": -0.347, "band_gap_with_spin_orbit_eV": 0.0, "states_at_fermi_level_with_spin_orbit_per_eV_per_atom": 0.3, "dimensions_of_bonding": 3, "is_polar": false, "nearest_neighbours_Å": {"Li–Au": 2.66, "Li–Li": 2.73}, "neighbours": {"Li1": "8 Li (4 at 2.78 and 4 at 2.82 Å) and 4 Au at 2.91 Å [distorted cuboctahedron]", "Li2": "3 Au (1 at 2.66, 1 at 2.78 and 1 at 2.85 Å) and 10 Li at 2.73 to 3.32 Å", "Au": "12 Li at 2.66 to 2.91 Å [distorted anticuboctahedron]"}, "lowest_mixture_of_other_formulas": [{"formula": "Li3Au", "space_group": "Pmmn", "share_of_atoms": 0.842, "formation_energy_eV_per_atom": -0.393, "structure_is_from": "Alexandria"}, {"formula": "Li", "share_of_atoms": 0.158}], "energy_above_that_mixture_meV_per_atom": -10}, "structure": {"cell": {"a": 10.76}, "sites": [["Li", "12a", 0.375, 0, 0.25], ["Li", "48e", 0.0393, 0.3809, 0.1553], ["Au", "16c", 0.2056, 0.2056, 0.2056]], "relaxed_in": "r²SCAN", "before_relaxation": {"source": "a calculated one from the Materials Project", "space_group": "I-43d", "cell": {"a": 10.701}, "sites": [["Li", "12a", 0.375, 0, 0.25], ["Li", "48e", 0.0399, 0.3804, 0.154], ["Au", "16c", 0.2049, 0.2049, 0.2049]]}}, "notes_on_the_results": {"notes": ["The Li₃Au in the mixture lies 4 meV per atom below a measured form, which is in space group Fm-3m (COD 1510223).", "The relaxed crystal is itself among the listed phases, one from the Materials Project, and the Materials Project or the COD lists a sample in its space group.", "No moments survive from a start with parallel spins."]}, "run_times": {"relaxation_and_ground_state": ["The learned potential PET-MAD, first guess at the structure, which DFT may not use (38 atoms): 12 s on 4 vCPUs (AMD EPYC).", "r²SCAN single point, 2 runs (38 atoms): 21 s (4×4×4 k-mesh, light settings) and 47 s (3×3×3 k-mesh, spin-polarised) on 4 vCPUs (AMD EPYC).", "r²SCAN single point, 2 runs (38 atoms): 16 s (4×4×4 k-mesh, spin-polarised, light settings) and 20 s (6×6×6 k-mesh) on 16 vCPUs (AMD EPYC).", "r²SCAN relaxation (38 atoms, 4×4×4 k-mesh, 5 steps): 22 s on 16 vCPUs (AMD EPYC).", "r²SCAN single point with band energies (38 atoms, 5×5×5 k-mesh, bands at 32 k-points): 28 s on 16 vCPUs (AMD EPYC).", "r²SCAN single point with density of states (38 atoms, 32 k-points, 256-point k-mesh for the density of states): 17 s on 16 vCPUs (AMD EPYC).", "r²SCAN+SOC single point with density of states (38 atoms, 32 k-points, 256-point k-mesh for the density of states): 57 s on 16 vCPUs (AMD EPYC).", "Together these used 48 vCPU-minutes."]}}